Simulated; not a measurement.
{"formula": "CsRbReS4", "space_group": "P2_1/m", "property": "magnetic ground state among collinear orders", "method": {"name": "r²SCAN+rVV10", "program": "dft", "known_error": "On metals with no moment on V to Ni or in an f shell in our tests, it told rightly whether a magnet has a net moment or is an antiferromagnet in 4 of 7, gave moments to 7 of 18 that have no magnetic order, and made weak magnets' moments several times too large. Its competing phases and elements may have used any of our builds. Put on one zero, their energies agreed within 0.13 meV per atom in nine of ten, but about one magnetic run in fifty ended in another state."}, "notes": ["The moments are spins alone, and a site's is that within a sphere whose radius is about 0.4 of its atom's shortest bond.", "A label such as S1 counts that element's sites, in the structure's order.", "The values with spin–orbit coupling rest on a further run, with no atom moved and the spins started along c. All the others leave it out.", "The polarisation is averaged over about 0.1 eV.", "The magnetic orders were compared without spin–orbit coupling, which is strong on Re, and can change which is lowest.", "r²SCAN+rVV10 can give a metal moments that are too large, or that the real one lacks, and can choose the wrong order."], "caution": "Some of these results are doubtful; see the notes after them.", "values": {"magnetic_order": "ferromagnetic", "kind_of_order_is_decided_in_this_method": true, "net_moment_μB_per_formula_unit": 1.0, "magnetisation_T": 0.054, "site_moments_μB": {"Re": 0.45, "S1": 0.04}, "spin_polarisation_at_fermi_level_percent": 100, "whole_band_gap_of_the_insulating_spin_eV": 2.03, "with_spin_orbit": {"sizes_of_spin_moments_μB": {"Re": 0.43}, "net_spin_moment_μB_per_formula_unit": 0.97}, "without_it_on_the_same_k_points": {"sizes_of_spin_moments_μB": {"Re": 0.45}, "net_spin_moment_μB_per_formula_unit": 1.0}, "list_of_orders": [{"order": "parallel spins", "energy_meV_per_magnetic_atom": 0}, {"order": "spins opposed in all of the Re–Re pairs at 6.12 Å, none at 6.24 Å and none at 6.62 Å", "energy_meV_per_magnetic_atom": 5.2}, {"order": "spins opposed in none of the Re–Re pairs at 6.12 Å, all at 6.24 Å and none at 6.62 Å", "energy_meV_per_magnetic_atom": 8.1}, {"order": "spins opposed in none of the Re–Re pairs at 6.12 Å, half at 6.24 Å and half at 6.62 Å", "energy_meV_per_magnetic_atom": 13.8}]}, "structure": {"cell": {"a": 6.636, "b": 6.963, "c": 9.94, "beta": 110.92}, "sites": [["Cs", "2e", 0.1137, 0.25, 0.3855], ["Rb", "2e", 0.2912, 0.25, 0.9875], ["Re", "2e", 0.6546, 0.25, 0.7708], ["S", "2e", 0.8067, 0.25, 0.0063], ["S", "2e", 0.8988, 0.25, 0.6723], ["S", "4f", 0.4524, -0.0025, 0.7043]], "relaxed_in": "r²SCAN+rVV10", "starting_structure": "a calculated one from the Alexandria database"}, "ground_state": {"method": "r²SCAN+rVV10", "program": "dft", "energy_above_hull_meV_per_atom": 14}, "notes_on_the_results": {"notes": ["By their coarse meshes of k-points, the list's energies can be several meV off.", "This is the lowest state found from 12 collinear starts. The list's distances and energies, per Re, are from rougher runs with fewer k-points, on the structure relaxed from parallel spins. With the full k-points, and relaxed only where that promised a gain, the best other state lies 5.7 meV per Re higher. The list leaves out further states, from +14.9 up.", "It is a half-metal, with its gap in the minority spin."]}}